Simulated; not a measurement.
{"formula": "ScRuPdSn", "space_group": "F-43m", "property": "Mössbauer parameters", "of": {"nucleus": "99Ru"}, "method": {"name": "r²SCAN", "program": "dft", "known_error": "In our tests its isomer shifts missed 11 measured ones by 0.06 mm/s on average, of a range of 1.9."}, "notes": ["The parameters are for atoms at rest. Velocities are for the γ ray of 89.4 keV.", "The hyperfine field rests on the calculated magnetic order, leaves out its orbital and dipolar parts, which can be as large, and isn't given as a value. In our tests on two oxides, with parallel spins, it was 0.9 and 2.9 times the measured one.", "The isomer shift is against Ru metal, from the density at the nucleus by a straight line that is fitted to the measured shifts of 11 sites. Four of those are complex ions, which we calculated in salts of our own choice.", "The values leave out spin–orbit coupling."], "caution": "Some of these results are doubtful; see the notes after them.", "structure": {"cell": {"a": 6.451}, "sites": [["Sc", "4a", 0, 0, 0], ["Ru", "4c", 0.25, 0.25, 0.25], ["Pd", "4d", 0.75, 0.75, 0.75], ["Sn", "4b", 0.5, 0.5, 0.5]], "relaxed_in": "r²SCAN", "starting_structure": "a calculated one from the Open Quantum Materials Database"}, "values": {"sites": {"Ru": {"isomer_shift_mm_per_s": -0.51, "quadrupole_coupling_mm_per_s": 0, "contact_hyperfine_field_T": null}}}, "ground_state": {"method": "r²SCAN", "program": "dft", "energy_above_hull_meV_per_atom": 57, "magnetic_order": "ferromagnetic", "kind_of_order_is_decided_in_this_method": false}, "notes_on_the_results": {"notes": ["The run for the nuclei lost most of the crystal's weak moments, so its values aren't those of the magnetic state.", "At Ru the calculation gives a contact hyperfine field of +2.0 T, counted as positive along the crystal's net spin moment.", "By Löwdin's projections, Ru's d orbitals hold 7.68 electrons. These counts move charge from anions to cations, so they compare only between sites with like neighbours, and to about 0.03 electron.", "The remaining notes are on the crystal's structure and ground state.", "The magnetic order is undecided, since the lowest states are too close to rank with confidence. DFT often gives a metal weak moments that the real one lacks, so this one's may not be real."]}, "run_times": {"this_property": ["r²SCAN single point with electric field gradients (4 atoms, 25×25×25 k-mesh, spin-polarised): 1.9 min on 16 vCPUs (AMD EPYC).", "r²SCAN single point with electric field gradients (4 atoms, 18×18×18 k-mesh, spin-polarised): 1.9 min on 4 vCPUs (AMD EPYC).", "r²SCAN single point (4 atoms, 15×15×15 k-mesh, spin-polarised): 85 s on 4 vCPUs (AMD EPYC).", "Together these used 43 vCPU-minutes."]}}